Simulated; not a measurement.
{"formula": "CuAu2F8", "space_group": "P2_1/c", "property": "Bader charges", "method": {"name": "r²SCAN+U (U = 3 eV on Cu), with Bader's analysis of the density", "program": "our DFT code", "known_error": "In our tests on over 100 crystals, our DFT code's and VASP's mean charges of an element differed by 0.01 e in the median, and by about 0.3 e at most, in perchlorates, where our DFT code's match a calculation with all the electrons."}, "notes": ["Sites are numbered by element in the order of the structure's list, and are given only where an element's atoms differ by 0.05 e or more.", "A Bader charge is not an oxidation state: in a salt it's usually smaller, and in an alloy it also counts how the atoms share the space.", "Our own script averages the atoms' charges, and gives any maximum of the density on a bond between two like atoms of a non-metal or metalloid to those atoms.", "The values leave out spin–orbit coupling.", "The remaining notes are on the crystal's structure and ground state.", "In our tests on five chlorides and bromides, the gap in r²SCAN with a U was up to 1.5 eV too narrow. We have tested no fluoride, whose gap may be several eV too narrow.", "With spin–orbit coupling a gap in r²SCAN+U is usually too narrow, so it needn't be nearer the real one than the gap without.", "r²SCAN+U can choose the wrong magnetic order, or give one to a crystal that really has none.", "Where Cu is beyond divalent, the gap and the moments can be false: r²SCAN with a U gave both to LaCuO₃, whose films are paramagnetic metals (Wang et al., arXiv:2504.07369, 2025)."], "caution": "The crystal's structure or ground state is in some doubt; see the notes after the results.", "structure": {"cell": {"a": 5.321, "b": 10.872, "c": 7.61, "beta": 136.65}, "sites": [["Cu", "2a", 0, 0, 0], ["Au", "4e", 0.2345, 0.1829, 0.7603], ["F", "4e", 0.0851, 0.027, 0.7927], ["F", "4e", 0.0805, 0.7263, 0.2488], ["F", "4e", 0.3748, 0.162, 0.2282], ["F", "4e", 0.4485, 0.5918, 0.7437]], "relaxed_in": "r²SCAN+U (U = 3 eV on Cu)", "starting_structure": "a guess, made by putting other elements into another crystal's structure, and relaxing or resizing it with learned potentials"}, "values": {"mean_charges_e": {"Cu": 1.49, "Au": 1.58, "F": -0.58}, "charges_of_unlike_sites_e": {"F1": -0.59, "F2": -0.55, "F3": -0.58, "F4": -0.61}, "mean_basin_volumes_Å3": {"Cu": 9.0, "Au": 17.0, "F": 13.5}}, "ground_state": {"method": "r²SCAN+U", "program": "our DFT code", "energy_above_hull_meV_per_atom": 0, "magnetic_order": "ferromagnetic", "kind_of_order_is_decided_in_this_method": false}, "notes_on_the_results": {"notes": ["The remaining notes are on the crystal's structure and ground state.", "The magnetic order is undecided, since the lowest states are too close to rank with confidence."]}, "run_times": {"this_property": ["Our DFT code, r²SCAN+U single point with Bader charges (22 atoms, 128 k-points, spin-polarised): 59 s on 16 vCPUs (AMD EPYC)."]}}